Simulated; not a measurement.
{"property": "how strain changes a hop's barrier", "host": "α-quartz", "formula": "SiO2", "defect": "an interstitial B", "symbol": "B_i", "method": "Plane-wave PAW DFT, in a supercell of 144 sites with one k-point away from Γ, Gaussian smearing of 0.01 eV and no symmetry, at 0 K and without vibrations, dispersion or spin–orbit coupling. The starts are the lowest form and the highest saddle of the lowest path for long-range travel that a search with elastic bands had found in r²SCAN, without strain and with an older build. r²SCAN relaxed the atoms to 0.005 eV/Å without strain, and to 0.01 at each strain of the series. The saddle, to twice those forces, came from a minimum-mode search that tested its curvature and order once but not its ends, and was mostly followed by relaxations across that mode and our own Newton steps along it. HSE06 and PBEsol each moved the atoms again, without strain. Each method has its own lattice and elastic constants, and its cutoff's middle is 570 eV in r²SCAN, 510 eV in HSE06 and 510 eV in PBEsol. Each relaxed cell was searched for lower electronic states. A strained one starts from the unstrained structure and magnetic order, so another form may come lower under strain. Dipoles come from the stress less the perfect supercell's, averaged over the defect's own symmetry. Charged formation energies have Kumagai and Oba's correction, with r²SCAN's static permittivity and its slope in the strain. Their dipoles take the band edge's own slope, in place of the program's estimated offset. A barrier is a plain difference of energies.", "known_error": "This kind missed its check against measurements. The main methods missed five measured migration volumes, all small, by 93% of their mean size on average. Only one was in a host with a gap, germanium, where r²SCAN has the right sign but over twice the size. No saddle's anisotropy was checked. A migration volume can depend on the supercell's size, mostly in oxides and Ge. In r²SCAN a larger supercell changed 13 of 77 migration volumes by over 10% and 0.5 Å³, with a median of 19% among those. Ten of them were among the 32 in oxides, and two among the five in Ge.", "definitions": "Strain and stress are positive in tension. The conventional cell's a lies along x and its b in the plane of x and y, and tensors are listed as xx, yy, zz, yz, xz and xy. The elastic dipole is minus the formation energy's slope in the strain, with the atoms' chemical potentials fixed. The relaxation volume is that energy's slope in the pressure, where 1 Å³ is 6.24 meV/GPa. It's the crystal's change of volume at a fixed number of sites. An atom's listed neighbours are only its nearest, and may leave out bonds that are over about a tenth longer. A charged defect's values depend on where its electrons go, and have the Fermi level tied to the valence band's top unless they name the conduction band. Where a strain splits either edge, dipoles and slopes take its mean. The barrier is the saddle's energy over the lowest form's, which needn't lie beside it, and leaves out the defect's formation. The migration dipole is the saddle's less the mean over the lowest form's orientations, and a positive migration volume means that pressure raises the barrier. Under biaxial strain the crystal is a film on the named plane with a free face, and under uniaxial stress a bar along the named direction with free sides, both by linear elasticity. Slopes are for the printed orientation under each equivalent plane or direction. The series takes at each sign the one that lowers the energy most, as if the defect could turn, and does so for the form and the saddle separately, so it gives the easiest copy of this hop, which needn't be enough for long-range travel. The barrier's slopes hold only while a strain splits the lowest form's orientations by less than kT.", "notes": ["In this host relaxation volumes, and the slopes that follow from them, can depend on the supercell's size. In r²SCAN a larger supercell changed 5 of 14 tested states' relaxation volumes in this host by 12 to 26%.", "The search for this path had a lower r²SCAN barrier in a larger supercell, so the barrier here, and any rate from it, probably depends on the cell's size.", "Another saddle on the path lay within 0.15 eV of this one, and could become the highest under strain.", "Another form lay within 0.15 eV of the lowest, and could fall below it under strain.", "This charge needn't be the stable one at a given Fermi level.", "Without strain, one such path runs only along one line, or any equivalent one, and the search found none as low that spreads further."], "host_crystal": {"space_group": "P3_221", "a_b_c_Å": {"r²SCAN": [4.919, 4.919, 5.416], "HSE06": [4.982, 4.982, 5.467], "PBEsol": [4.949, 4.949, 5.441]}, "volume_per_atom_Å3": {"r²SCAN": 12.61, "HSE06": 13.06, "PBEsol": 12.82}, "bulk_modulus_GPa": {"r²SCAN": 38, "HSE06": 32, "PBEsol": 31}, "elastic_constants_in_r²SCAN_GPa": {"C11": 86, "C12": 9, "C13": 12, "C14": 18, "C24": -18, "C33": 106, "C44": 59, "C56": 18, "C66": 39}, "band_gap_eV": {"r²SCAN": 6.61, "HSE06": 7.7, "PBEsol": 5.73}, "gap_under_pressure_meV_per_GPa": {"r²SCAN": 93.1, "HSE06": 105.0, "PBEsol": 78.1}}, "lowest_form": {"charge": 3, "net_spin_μB": 0, "structure_in_r²SCAN": {"point_group_within_0.1_Å": "1", "in_words": "One B lies between the sites, with 4 O at 1.50 to 1.51 Å. One O has 1 B at 1.51 Å and 2 Si at 1.74 to 1.81 Å, and lies 0.47 Å from a site of O, which in the perfect crystal has 2 neighbours at a mean 1.61 Å. The host's other largest moves are O by 0.66 Å, O by 0.65 Å, O by 0.46 Å and O by 0.44 Å.", "nearest_atoms_Å": ["O 0.51 -0.45 -0.33", "B -0.51 0.45 0.33", "O -1.54 1.07 -0.57", "O -1.55 -0.17 1.23", "O 0.52 1.34 0.97", "Si 1.86 0.45 0.31", "Si 0.66 -1.76 -1.56", "O -2.68 2.52 -2.55"]}, "Bader_charges_and_volumes_in_r²SCAN": "B +2.44 e and 1.3 Å³; O -1.67 e and 14.1 Å³; the perfect host's O -1.68 e and 17.6 Å³; the perfect host's Si +3.37 e and 2.7 Å³", "elastic_dipole_eV": {"r²SCAN": [-2.8, -1.4, -0.7, -0.1, -0.3, -0.3], "HSE06": [-2.6, -2.7, -1.9, 0.1, -0.3, -0.4], "PBEsol": [-2.9, -1.9, -1.1, 0.0, -0.3, -0.3]}, "relaxation_volume_Å3": {"r²SCAN": -7.2, "HSE06": -12.1, "PBEsol": -10.5}, "relaxation_volume_with_the_Fermi_level_at_the_conduction_band_Å3": {"r²SCAN": 37.5, "HSE06": 38.4, "PBEsol": 27.0}}, "saddle": {"charge": 3, "net_spin_μB": 0, "structure_in_r²SCAN": {"point_group_within_0.1_Å": "1", "in_words": "One B lies between the sites, with 3 O at 1.41 to 1.45 Å. One O lies between the sites, with 1 B at 1.41 Å and 2 Si at 1.82 to 1.84 Å. A site of O, which in the perfect crystal has 2 neighbours at a mean 1.61 Å, is empty, with 2 Si at 1.70 to 1.76 Å from its middle. The host's other largest moves are O by 0.58 Å, O by 0.44 Å, O by 0.38 Å and O by 0.33 Å.", "nearest_atoms_Å": ["O 0.20 -0.17 -0.07", "B -0.67 0.91 -0.27", "O -2.05 1.05 0.05", "O -0.54 1.99 -1.23", "Si 0.30 -1.77 -0.99", "Si 1.49 0.54 1.00", "O -0.14 -2.86 0.05", "O 2.07 -0.38 2.12", "O -4.17 -0.61 0.12"]}, "Bader_charges_and_volumes_in_r²SCAN": "B +2.43 e and 1.5 Å³; O -1.70 e and 14.6 Å³", "elastic_dipole_eV": {"r²SCAN": [-3.5, -3.0, -2.0, 3.2, -0.8, 1.3], "HSE06": [-5.0, -4.8, -4.5, 3.4, -1.3, 1.0], "PBEsol": [-3.7, -4.6, -1.3, 2.5, 0.6, 1.6]}, "relaxation_volume_Å3": {"r²SCAN": -12.3, "HSE06": -24.1, "PBEsol": -17.6}, "relaxation_volume_with_the_Fermi_level_at_the_conduction_band_Å3": {"r²SCAN": 32.5, "HSE06": 26.4, "PBEsol": 19.9}}, "hop": {"largest_moves_between_its_ends": "B by (-0.3, -0.4, -0.6) Å", "barrier_eV": {"r²SCAN": 0.77, "HSE06": 0.9, "PBEsol": 0.86}, "migration_dipole_eV": {"r²SCAN": [-1.4, -0.8, -1.2, 3.2, -0.8, 1.3], "HSE06": [-2.3, -2.1, -2.6, 3.4, -1.3, 1.0], "PBEsol": [-1.3, -2.3, -0.2, 2.5, 0.6, 1.6]}, "migration_volume_Å3": {"r²SCAN": -4.7, "HSE06": -11.6, "PBEsol": -7.1}, "slopes_of_the_barrier": {"meV_per_%_of_biaxial_strain": {"(0 0 1)": {"r²SCAN": 19, "HSE06": 40, "PBEsol": 36}}, "meV_per_%_of_strain_under_uniaxial_stress": {"[1 0 0]": {"r²SCAN": 22, "HSE06": 33, "PBEsol": 19}, "[1 1 0]": {"r²SCAN": -15, "HSE06": -1, "PBEsol": 0}, "[0 1 0]": {"r²SCAN": 17, "HSE06": 26, "PBEsol": 27}}}, "classical_rates_with_an_assumed_prefactor_of_1e13_per_s": {"at_400_°C": {"log10_of_hops_per_s": {"r²SCAN": 7.3, "HSE06": 6.2, "PBEsol": 6.6}, "factor_at_1_GPa_of_pressure": {"r²SCAN": 1.7, "HSE06": 3.5, "PBEsol": 2.1}, "range_of_the_methods_in_decades": 1.0}}}, "agreement_of_the_methods": "Each of the defect's volumes and slopes has 3 methods. Of the 9 that aren't close to zero, they agree on every sign, and their range is a median 42% of the largest size.", "series_in_r²SCAN": {"hydrostatic_pressure": {"volume_change_%": [-1.5, 0.0, 1.5], "pressure_GPa": [0.59, 0.0, -0.55], "lowest_form": {"mean_distance_from_B_to_its_4_nearest_O_Å": [1.506, 1.507, 1.507]}, "saddle": {"mean_distance_from_B_to_its_3_nearest_O_Å": [1.425, 1.427, 1.429]}, "barrier_eV": [0.751, 0.766, 0.786]}, "biaxial_strain_on_(0 0 1)": {"strain_%": [-2.0, -1.0, 0.0, 1.0, 2.0], "stress_GPa": [-2.01, -0.96, 0.0, 0.89, 1.7], "volume_change_per_unit_strain": 1.77, "lowest_form": {"mean_distance_from_B_to_its_4_nearest_O_Å": [1.506, 1.507, 1.507, 1.507, 1.507]}, "saddle": {"mean_distance_from_B_to_its_3_nearest_O_Å": [1.427, 1.426, 1.427, 1.428, 1.429]}, "barrier_eV": [0.738, 0.749, 0.766, 0.789, 0.82]}, "uniaxial_stress_along_[1 0 0]_unless_another_is_named": {"strain_%": [-1.0, 0.0, 1.0], "stress_GPa": [-0.77, 0.0, 0.77], "volume_change_per_unit_strain": 0.74, "lowest_form": {"direction": ["[1 0 0]", null, "[0 1 0]"], "mean_distance_from_B_to_its_4_nearest_O_Å": [1.506, 1.507, 1.507]}, "saddle": {"direction": ["[1 0 0]", null, "[1 1 0]"], "mean_distance_from_B_to_its_3_nearest_O_Å": [1.426, 1.427, 1.428]}, "barrier_eV": [0.753, 0.766, 0.758]}}, "run_times": ["r²SCAN relaxation and search for lower states of the perfect supercell, in the DFT code (144 atoms): 97 s on 8 vCPUs (AMD EPYC).", "r²SCAN relaxation and search for lower states, in the DFT code (145 atoms): 104 s on 8 vCPUs (AMD EPYC).", "r²SCAN relaxations and searches for lower states under strain of the perfect supercell, in the DFT code, 5 runs (144 atoms): 147 to 279 s each on 8 vCPUs (AMD EPYC).", "r²SCAN relaxations and searches for lower states under strain, in the DFT code (145 atoms): 569 s on 8 vCPUs (AMD EPYC).", "r²SCAN saddle search and search for lower states, in the DFT code (145 atoms): 450 s on 8 vCPUs (AMD EPYC).", "r²SCAN saddle searches and searches for lower states under strain, in the DFT code (145 atoms): 656 s on 8 vCPUs (AMD EPYC).", "HSE06 relaxation and search for lower states of the perfect supercell, in the DFT code (144 atoms): 24 s on one H200.", "HSE06 relaxation and search for lower states, in the DFT code (145 atoms): 30 s on one H200.", "HSE06 saddle search and search for lower states, in the DFT code (145 atoms): 34 s on one H200.", "PBEsol relaxation and search for lower states of the perfect supercell, in the DFT code (144 atoms): 44 s on 8 vCPUs (AMD EPYC).", "PBEsol relaxation and search for lower states, in the DFT code (145 atoms): 53 s on 8 vCPUs (AMD EPYC).", "PBEsol saddle search and search for lower states, in the DFT code (145 atoms): 288 s on 8 vCPUs (AMD EPYC)."]}